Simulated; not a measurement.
{"formula": "GaTe", "space_group": "C2/m", "property": "relaxed structure and ground state", "method": {"name": "BLYP", "program": "dft", "in_general": "The crystal is relaxed with density functional theory in a plane-wave PAW code, using BLYP, a GGA functional, with spin. DFT starts from a learned potential's guess (PET-MAD or PET-OMat) where that lies near the starting structure, and from the starting structure too where the guess goes far. A few collinear magnetic orders are tried wherever a moment survives, and the relaxation keeps the starting symmetry unless such an order lowers it. All this is at 0 K, for perfectly ordered crystals, without zero-point energy, spin–orbit coupling, a Hubbard U or long-range dispersion forces.", "caveats": ["Spin–orbit coupling, which is left out, may narrow this gap. In our tests on 257 tellurides, pooled over methods from PBE and r²SCAN to hybrids and G₀W₀, it took 0.2 eV off the gap in the median, and up to 0.6."]}, "caution": "Some of these results are doubtful; see the notes after them.", "values": {"volume_Å3_per_atom": 58.0, "density_g_per_cm3": 2.82, "formation_energy_eV_per_atom": -0.448, "band_gap_eV": 1.27, "least_direct_gap_eV": 1.28, "magnetic_order": "none"}, "structure": {"cell": {"a": 28.088, "b": 4.263, "c": 15.289, "beta": 130.51}, "sites": [["Ga", "4i", 0.0572, 0, 0.089], ["Ga", "4i", 0.2851, 0, 0.6738], ["Ga", "4i", 0.3467, 0, 0.6082], ["Te", "4i", 0.0714, 0, 0.2875], ["Te", "4i", 0.2925, 0, 0.3809], ["Te", "4i", 0.3786, 0, 0.9082]], "relaxed_in": "BLYP", "starting_structure": "a measured one from the Crystallography Open Database", "before_relaxation": {"space_group": "C2/m", "cell": {"a": 17.404, "b": 4.077, "c": 10.458, "beta": 104.44}, "sites": [["Ga", "4i", 0.0632, 0, 0.0827], ["Ga", "4i", 0.2589, 0, 0.6994], ["Ga", "4i", 0.3626, 0, 0.5809], ["Te", "4i", 0.0403, 0, 0.3274], ["Te", "4i", 0.3417, 0, 0.3223], ["Te", "4i", 0.3434, 0, 0.9487]]}}, "measured": ["The calculation began from the structure of COD 2107252 (Julien-Pouzol et al., Acta Crystallographica B 35, 2848, 1979)."], "notes_on_the_results": {"notes": ["Relaxed GaTe: space group C2/m, 12 atoms in the primitive cell, 58.00 Å³ per atom, 2.82 g/cm³", "Neighbours: Ga1 has 1 Ga at 2.52 Å and 3 Te (2 at 2.77 and 1 at 2.79 Å) [GaTe₃, with angles of 100 and 111°]. Ga2 has 1 Ga at 2.50 Å and 3 Te (1 at 2.74 and 2 at 2.76 Å) [GaTe₃, with angles of 101 and 107°]. Ga3 has 1 Ga at 2.50 Å and 3 Te (1 at 2.74 and 2 at 2.76 Å) [GaTe₃, with angles of 101 and 108°]. Te1 has 3 Ga (2 at 2.76 and 1 at 2.79 Å). Te2 has 3 Ga (1 at 2.74 and 2 at 2.76 Å). Te3 has 3 Ga (1 at 2.74 and 2 at 2.77 Å).", "The strongest bonds, judged by their lengths, form layers.", "DFT ends in this structure from the starting structure.", "Formation energy: −0.448 eV per atom, from α-Ga (space group Cmce) and trigonal Te (space group P3_121).", "Magnetism: no moments survive from a start with parallel spins.", "Band gap (BLYP): 1.27 eV, indirect, from the zone-boundary point k = (1, 0, 0) to the zone-boundary point k = (1, 0, −0.5). At their nearest, the two edges' k-points lie 0.27 Å⁻¹ apart. The least direct gap is 1.28 eV, at the zone-boundary point k = (1, 0, 0). Spin–orbit coupling, which is left out, may narrow this gap. In our tests on 257 tellurides, pooled over methods from PBE and r²SCAN to hybrids and G₀W₀, it took 0.2 eV off the gap in the median, and up to 0.6. Here k is in the reciprocal axes of the conventional cell."], "on_the_method": {"caveats": ["Its layers, chains or molecules are all but unbound in this functional, so its volume probably depends on where the relaxation stopped."]}}, "run_times": {"this_calculation": ["BLYP single point, 2 runs (12 atoms, 36 k-points, spin-polarised): 60 to 62 s each on 4 vCPUs (Intel Xeon).", "BLYP relaxation, unconverged (12 atoms, 36 k-points, 30 steps): 15 min on 4 vCPUs (Intel Xeon).", "BLYP relaxation, 6 runs (12 atoms): from 36 s (12 k-points, 4 steps) to 4.1 min (25 k-points, 8 steps) on 4 vCPUs (Intel Xeon), summing to 13 min.", "BLYP relaxation, 2 runs (12 atoms, 81 k-points, 2 steps): 18 to 21 s each on 16 vCPUs (Intel Xeon).", "BLYP single point with band energies (12 atoms, 24 k-points, bands at 45 k-points): 21 s on 16 vCPUs (Intel Xeon).", "BLYP single point with band energies (12 atoms, 24 k-points, bands at 30 k-points): 37 s on 4 vCPUs (Intel Xeon).", "Together these used 2.3 vCPU-hours."]}}